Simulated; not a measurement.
{"formula": "Na2InVF8", "space_group": "Cmmm", "property": "refractive index and optical absorption", "method": {"name": "r²SCAN+U by independent particles, moved to HSE06's gap, without excitons, local fields, phonons or spin–orbit coupling", "program": "dft", "known_error": "We have no test on magnets, and in our tests on 54 other crystals with direct gaps over 1.2 eV, it missed the refractive index measured below the gap by 3% on average."}, "notes": ["Spin–orbit coupling, which is left out, may change the gap and this spectrum.", "The onsets share the error of HSE06's gap. In our tests on 44 magnetic insulators of 3d metals, HSE06 missed the measured gap, mostly an edge of absorption, by 0.7 eV on average, and was usually too wide.", "The remaining notes are on the crystal's structure and ground state.", "In our tests on five chlorides and bromides, the gap in r²SCAN with a U was up to 1.5 eV too narrow. We have tested no fluoride, whose gap may be several eV too narrow.", "r²SCAN+U can choose the wrong magnetic order, or give one to a crystal that really has none."], "caution": "Some of these results are doubtful; see the notes after them.", "values": {"refractive_index_at_long_wavelengths": 1.44, "electronic_permittivity": 2.07, "refractive_index_at_589_nm": 1.45, "refractive_index_at_589_nm_by_polarisation": {"along a": 1.48, "along b": 1.41, "along c": 1.46}, "birefringence_at_long_wavelengths": 0.063, "birefringence_at_589_nm": 0.067, "abbe_number": 72, "onset_of_direct_absorption_at_1_per_μm_eV": 5.91, "onset_above_band_gap_eV": 2.25, "onset_of_direct_absorption_at_10_per_μm_eV": 7.25, "direct_absorption_at_589_nm_per_μm": 0, "efficiency_of_an_ideal_solar_cell_0.5_μm_thick_by_direct_absorption_percent": 0.0}, "structure": {"cell": {"a": 6.945, "b": 7.16, "c": 6.524}, "sites": [["Na", "4k", 0, 0, 0.2575], ["In", "2b", 0.5, 0, 0], ["V", "2c", 0.5, 0, 0.5], ["F", "4g", 0.2104, 0, 0], ["F", "4h", 0.2292, 0, 0.5], ["F", "8n", 0, 0.3214, 0.2642]], "relaxed_in": "r²SCAN+U (U = 1 eV on V)", "starting_structure": "a calculated one from the Alexandria database"}, "ground_state": {"method": "r²SCAN+U", "program": "dft", "energy_above_hull_meV_per_atom": 20, "magnetic_order": "ferromagnetic", "kind_of_order_is_decided_in_this_method": false}, "notes_on_the_results": {"notes": ["Every transition is moved up by 1.88 eV, which makes the least direct gap 3.71 eV, as in HSE06. The band gap in HSE06 is 3.66 eV, and without phonons nothing is absorbed between the two.", "The transition across r²SCAN+U's least direct gap, at Γ, is forbidden or nearly so: its Kane energy 2|p|²/m is under 0.01 eV. No transition at that point up to 3.0 eV higher has a mean Kane energy of 1 eV.", "Direct absorption that is under 1 per μm, but can still matter in a thick piece, begins at the least direct gap of 3.71 eV.", "Some polarisation reaches 1 per μm at 5.73 eV, and at 7.28 eV all of them do, a spread of 1.54 eV. By axis, it is first reached at 7.19 eV along a, 7.28 eV along b and 5.73 eV along c. In between, the strongest absorption falls back to 1.5 per μm, at 7.14 eV.", "Up to 11 eV, the mean ε₂, smoothed by 0.1 eV, has peaks of 0.95 at 7.3 eV, 1.1 at 8.6 eV, 0.95 at 9.2 eV and 2.0 at 10.1 eV.", "The shift exceeds the gap that it corrects, so the strength of the absorption near the edge is uncertain. Where that absorption is strong, the index is uncertain too, even at long wavelengths. In a magnet one shift for all transitions is crude, and those within an ion's own shell, which colour many such crystals, are missing.", "The remaining notes are on the crystal's structure and ground state.", "The magnetic order is undecided, since the lowest states are too close to rank with confidence."]}, "run_times": {"this_property": ["HSE06 single point with band energies (12 atoms, 54 k-points, bands at 4 k-points, spin-polarised): 31 s on 16 vCPUs (Intel Xeon).", "r²SCAN+U single point with independent-particle optics (12 atoms, 256 k-points, 92 bands, k·p interpolation between the k-points, spin-polarised): 3.4 min on 4 vCPUs (Intel Xeon).", "r²SCAN+U single point with independent-particle optics (12 atoms, 256 k-points, 1 k-point for the optics, 23 empty bands, spin-polarised): 1.8 min on 4 vCPUs (Intel Xeon).", "Together these used 29 vCPU-minutes."]}}